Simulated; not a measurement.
{"formula": "CoPtO2", "space_group": "R-3m", "property": "a calculation that gave no result", "of": {"calculation": "a core-hole calculation", "settings": {"element": "O", "functional": "r2scan+u"}}, "method": {"name": "a core-hole calculation in r²SCAN+U, for the crystal as relaxed in r²SCAN+U (U = 2.3 eV on Co)", "program": "dft"}, "caution": "The crystal's structure or ground state is in some doubt; see the notes after the results.", "structure": {"cell": {"a": 2.825, "c": 17.808}, "sites": [["Co", "3a", 0, 0, 0], ["Pt", "3b", 0, 0, 0.5], ["O", "6c", 0, 0, 0.3879]], "relaxed_in": "r²SCAN+U (U = 2.3 eV on Co)", "starting_structure": "a calculated one from the Materials Project"}, "ground_state": {"method": "r²SCAN+U", "program": "dft", "energy_above_hull_meV_per_atom": 0, "magnetic_order": "none"}, "notes_on_the_results": {"notes": ["The electrons did not reach self-consistency.", "The remaining notes are on the crystal's structure and ground state.", "The crystal comes out as a metal with its U, which suits insulators: a U favours moments, and an order of charges or orbitals that would open a gap can be missed."]}, "run_times": {"this_calculation": ["r²SCAN+U single point (4 atoms, 800 k-points): 5 s on 4 vCPUs (AMD EPYC).", "r²SCAN+U ΔSCF core-level binding energy from a ground state and a spin-polarised core-hole run, with its SCF unconverged (64 atoms, 50 k-points): 14 min on 16 vCPUs (AMD EPYC).", "Together these used 3.8 vCPU-hours."]}}